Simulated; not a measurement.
{"formula": "LuHS", "space_group": "P-6m2", "property": "effective masses", "method": {"name": "r²SCAN without spin–orbit coupling or phonons, as the bare bands' conductivity masses, averaged over each edge's carriers at 300 K", "program": "The DFT code and BoltzTraP2 26.3.1", "known_error": "In our tests against HSE06 with spin–orbit coupling, r²SCAN's mean masses were 8% off for the electrons of 12 semiconductors and 13% off for the holes of nine, which were mostly too light."}, "notes": ["A carrier's mass is the harmonic mean over directions.", "The distance to the next band is the least at one k-point, among the states within 0.1 eV of the edge.", "The remaining notes are on the crystal's structure and ground state.", "The gap in r²SCAN is typically 20 to 30% too narrow, by our tests."], "structure": {"cell": {"a": 3.638, "c": 3.661}, "sites": [["Lu", "1a", 0, 0, 0], ["H", "1c", "1/3", "2/3", 0], ["S", "1f", "2/3", "1/3", 0.5]], "relaxed_in": "r²SCAN", "starting_structure": "a calculated one, made by putting other elements into a structure from the Materials Project or the Crystallography Open Database and relaxing it with the learned potential PET-OMat"}, "values": {"electron_mass_mₑ": 0.3, "electron_masses_by_direction_mₑ": {"in the ab plane": 0.24, "along c": 0.55}, "electron_density_of_states_mass_mₑ": 0.32, "effective_density_of_conduction_states_at_300_K_per_cm3": 4.4e+18, "conduction_bottom_at": "Γ", "distance_to_the_next_conduction_band_eV": 2.23, "hole_mass_mₑ": 0.23, "hole_masses_by_direction_mₑ": {"in the ab plane": 0.17, "along c": 0.98}, "hole_density_of_states_mass_mₑ": 0.3, "effective_density_of_valence_states_at_300_K_per_cm3": 4e+18, "valence_top_at": "A", "distance_to_the_next_valence_band_eV": 1.54}, "ground_state": {"method": "r²SCAN", "program": "dft", "energy_above_hull_meV_per_atom": 0, "magnetic_order": "none"}, "run_times": {"this_property": ["r²SCAN single point with band energies, 6 runs (3 atoms, 7×7×7 k-mesh): from 5 s (bands at 73 k-points) to 7 s (bands at 320 k-points) on 4 vCPUs, summing to 35 s.", "BoltzTraP2, band interpolation and Boltzmann transport (3 atoms, 3 bands, 278 irreducible k-points): 54 s on 4 vCPUs (AMD EPYC).", "Together these used 5.9 vCPU-minutes."]}}